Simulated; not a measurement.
{"series": "interstitial In in a stack of amorphous Al₂O₃ on amorphous In₃GaZn₂O₈, by its depth at interface 1, amorphous In₃GaZn₂O₈ under amorphous Al₂O₃", "what_changes": "its depth, and with it the local bonds and strain, and the potential of any built-in field, which in a glass is an accident of this small cell", "about": "These values are gathered from the members' own records, and the series may have further members that aren't given here. A pair of members is compared in the methods that have both. The methods disagree on it if two put it in opposite orders, each by more than any stated margin, and it's otherwise too close to tell if one is within that margin. Signs are counted likewise. A percentage is null where the mean size is within the margin. Agreement between methods doesn't show that they're right.", "quantities": [{"quantity": "the formation energy of charge +3, in eV, with atoms exchanged with their elements and the Fermi level at the valence edge of amorphous In₃GaZn₂O₈", "methods_and_checks": ["Plane-wave PAW DFT, with waves that fade out about a cutoff of 510 eV and end at 561, the one k-point (¼, ¼, ¼) and 0.01 eV of Gaussian smearing. The meta-GGA r²SCAN and the screened hybrid HSE06 each relaxed all the atoms, at a fixed lattice. Each cell is a periodic stack of 200 to 350 atoms or so, and a charge's images are corrected for in a model of layered dielectrics. Each charge has the lowest form that a search found near that site with the charge kept at the defect. Where a level lies outside the stack's gap, one of its charges is only metastable, and may lie several eV over a form that gives its carrier to the bands. A layer's band edges are calculated apart, in the same functional on a k-mesh, and lined up by the potential at its inner atoms. They are the bulk material's, and lack a thin layer's confinement, though a monolayer's are those of the lone sheet. A crystal's have r²SCAN's shift from spin–orbit coupling, which nothing else has, and a glass's lie in the tails of its bands. Against 10 measured levels of dangling bonds at Si and SiC under SiO₂, HSE06 was 0.58 eV off on average (28% of the gap). That failed our check, as it did no better between like cases than predicting no change. On Si its +1/0 levels were on average 0.31 eV too low (28%), and its 0/−1 levels 0.13 eV too high (12%). On SiC those of a C adatom over a second-layer C, which may not be the measured centre, were 2.01 eV too high (62%). Against 46 measured levels of main-group defects in bulk crystals, placed in the middle of such stacks' channels, HSE06 gave a value for 43, and was 0.13 eV off on average (7% of the gap). That missed our marks, but beat predicting no change between like cases. Against 24 measured levels of transition metals placed likewise, HSE06 was 0.18 eV off on average (13% of the gap). That passed our check. Against 9 measured levels in insulators, which are less surely assigned, HSE06 gave a value for 7, and was 0.54 eV off on average (8% of the insulator's calculated gap), mostly too low. That missed our marks, but beat predicting no change between like cases. Against 36 measured valence offsets at insulators, HSE06 was 0.73 eV off on average (36% of their size), mostly too low. That missed our marks, but beat predicting no change between like cases. HSE06's isotropic hyperfine couplings were a median of 22% from 9 measured ones. That missed our marks, but beat predicting no change between like cases."], "members": [{"member": "5.4 Å into the amorphous In₃GaZn₂O₈ from interface 1, amorphous In₃GaZn₂O₈ under amorphous Al₂O₃ (started beside O248)", "note": "In HSE06 these atoms have left their sites in the clean stack, by up to 2.1 Å: in charge +3, In6 and Zn41. The energies and levels of such a charge include that rearrangement. In HSE06's charge +3 the stack has rebonded well beyond the defect, and an atom over 5 Å away has moved by over 1 Å. Its energy and levels include that rearrangement. In HSE06's charge +3 the added atom has pushed one of the stack's own over 2 Å away. The place given is the added atom's, and the trap may lie several Å from it. In HSE06's charge +3 the atoms that have moved or rebonded reach nearly or right across the cell, so that form may need its own periodic images. ", "HSE06": -8.03, "HISS": -9.81, "r²SCAN": -6.04}, {"member": "1.1 Å into the amorphous In₃GaZn₂O₈ from interface 1, amorphous In₃GaZn₂O₈ under amorphous Al₂O₃ (started beside O134)", "note": "In HSE06 these atoms have left their sites in the clean stack, by up to 2.0 Å: in charge +3, In25. The energies and levels of such a charge include that rearrangement. In HSE06's charge +1 the stack has rebonded well beyond the defect, and an atom over 5 Å away has moved by over 1 Å. Its energy and levels include that rearrangement. In HSE06's charge +3, +2 and +1 the added atom has displaced one of the stack's own, which leaves In25 as the interstitial. The place given is that one's, but the near atoms are centred on the added atom. A cell of twice the area moves HSE06's energy of charge +1 by +0.25 eV, so the values aren't converged to better than that. In a cell of twice the area, charge +2 relaxed to other bonds, which is part of its change there.", "HSE06": -5.46, "HISS": -7.18, "r²SCAN": -3.22}, {"member": "0.2 Å into the amorphous In₃GaZn₂O₈ from interface 1, amorphous In₃GaZn₂O₈ under amorphous Al₂O₃ (started beside O253)", "note": "In HSE06's charge +3 the atoms that have moved or rebonded reach nearly or right across the cell, so that form may need its own periodic images. ", "HSE06": -6.14, "HISS": -7.67, "r²SCAN": -3.87}, {"member": "0.2 Å into the amorphous In₃GaZn₂O₈ from interface 1, amorphous In₃GaZn₂O₈ under amorphous Al₂O₃ (started beside O83)", "note": "In HSE06's charge +3 the atoms that have moved or rebonded reach nearly or right across the cell, so that form may need its own periodic images. ", "HSE06": -6.14, "HISS": -7.67, "r²SCAN": -3.87}, {"member": "2.0 Å into the amorphous Al₂O₃ from interface 1, amorphous In₃GaZn₂O₈ under amorphous Al₂O₃ (started beside O115)", "note": "In HSE06 these atoms have left their sites in the clean stack, by up to 2.8 Å: in charge +3, +2 and +1, Al146. The energies and levels of such a charge include that rearrangement. In charge +3 and +1 the atoms ended in different forms in HSE06 and r²SCAN, so part of their difference is one of structure. In HSE06's charge +3, +2 and +1 the added atom has pushed one of the stack's own over 2 Å away. The place given is the added atom's, and the trap may lie several Å from it. A cell of twice the area moves HSE06's energy of charge +2 by +0.19 eV and +1 by +0.36 eV, so the values aren't converged to better than that. In HSE06's charge +3 the atoms that have moved or rebonded reach nearly or right across the cell, so that form may need its own periodic images. ", "HSE06": -6.13, "HISS": -7.81, "r²SCAN": -3.79}, {"member": "5.1 Å into the amorphous Al₂O₃ from interface 2, amorphous In₃GaZn₂O₈ over amorphous Al₂O₃ (started beside O79)", "note": "Its own record counts from the other face of amorphous In₃GaZn₂O₈, whose edge differs by +0.11 eV in HSE06.", "HSE06": -5.67, "HISS": -7.48, "r²SCAN": -3.34}], "agreement": {"margin": 0.05, "all methods": {"on_each_member's_sign": {"agree": 6, "disagree": 0}, "on_each_pair's_order": {"agree": 12, "disagree": 2, "too_close_to_tell": 1}}, "HISS against HSE06": {"on_each_member's_sign": {"agree": 6, "disagree": 0}, "on_each_pair's_order": {"agree": 12, "disagree": 0, "too_close_to_tell": 3}, "mean_difference": -1.68, "mean_absolute_difference_as_percent_of_the_mean_size": 26.8, "mean_absolute_difference_in_changes_between_members_as_percent_of_their_mean_size": 15.3}, "r²SCAN against HSE06": {"on_each_member's_sign": {"agree": 6, "disagree": 0}, "on_each_pair's_order": {"agree": 12, "disagree": 0, "too_close_to_tell": 3}, "mean_absolute_difference_as_percent_of_the_mean_size": 35.8, "mean_absolute_difference_in_changes_between_members_as_percent_of_their_mean_size": 14.2}}}, {"quantity": "the formation energy of charge +1, in eV, with atoms exchanged with their elements and the Fermi level at the valence edge of amorphous In₃GaZn₂O₈", "methods_and_checks": ["Plane-wave PAW DFT, with waves that fade out about a cutoff of 510 eV and end at 561, the one k-point (¼, ¼, ¼) and 0.01 eV of Gaussian smearing. The meta-GGA r²SCAN and the screened hybrid HSE06 each relaxed all the atoms, at a fixed lattice. Each cell is a periodic stack of 200 to 350 atoms or so, and a charge's images are corrected for in a model of layered dielectrics. Each charge has the lowest form that a search found near that site with the charge kept at the defect. Where a level lies outside the stack's gap, one of its charges is only metastable, and may lie several eV over a form that gives its carrier to the bands. A layer's band edges are calculated apart, in the same functional on a k-mesh, and lined up by the potential at its inner atoms. They are the bulk material's, and lack a thin layer's confinement, though a monolayer's are those of the lone sheet. A crystal's have r²SCAN's shift from spin–orbit coupling, which nothing else has, and a glass's lie in the tails of its bands. Against 10 measured levels of dangling bonds at Si and SiC under SiO₂, HSE06 was 0.58 eV off on average (28% of the gap). That failed our check, as it did no better between like cases than predicting no change. On Si its +1/0 levels were on average 0.31 eV too low (28%), and its 0/−1 levels 0.13 eV too high (12%). On SiC those of a C adatom over a second-layer C, which may not be the measured centre, were 2.01 eV too high (62%). Against 46 measured levels of main-group defects in bulk crystals, placed in the middle of such stacks' channels, HSE06 gave a value for 43, and was 0.13 eV off on average (7% of the gap). That missed our marks, but beat predicting no change between like cases. Against 24 measured levels of transition metals placed likewise, HSE06 was 0.18 eV off on average (13% of the gap). That passed our check. Against 9 measured levels in insulators, which are less surely assigned, HSE06 gave a value for 7, and was 0.54 eV off on average (8% of the insulator's calculated gap), mostly too low. That missed our marks, but beat predicting no change between like cases. Against 36 measured valence offsets at insulators, HSE06 was 0.73 eV off on average (36% of their size), mostly too low. That missed our marks, but beat predicting no change between like cases. HSE06's isotropic hyperfine couplings were a median of 22% from 9 measured ones. That missed our marks, but beat predicting no change between like cases."], "members": [{"member": "2.8 Å into the amorphous In₃GaZn₂O₈ from interface 1, amorphous In₃GaZn₂O₈ under amorphous Al₂O₃ (started beside O134)", "note": "In HSE06 these atoms have left their sites in the clean stack, by up to 2.0 Å: in charge +3, In25. The energies and levels of such a charge include that rearrangement. In HSE06's charge +1 the stack has rebonded well beyond the defect, and an atom over 5 Å away has moved by over 1 Å. Its energy and levels include that rearrangement. In HSE06's charge +3, +2 and +1 the added atom has displaced one of the stack's own, which leaves In25 as the interstitial. The place given is that one's, but the near atoms are centred on the added atom. A cell of twice the area moves HSE06's energy of charge +1 by +0.25 eV, so the values aren't converged to better than that. In a cell of twice the area, charge +2 relaxed to other bonds, which is part of its change there.", "HSE06": -1.67, "HISS": -2.19, "r²SCAN": -1.17}, {"member": "0.3 Å into the amorphous In₃GaZn₂O₈ from interface 1, amorphous In₃GaZn₂O₈ under amorphous Al₂O₃ (started beside O253)", "note": "In HSE06's charge +3 the atoms that have moved or rebonded reach nearly or right across the cell, so that form may need its own periodic images. ", "HSE06": -1.05, "HISS": -1.49, "r²SCAN": -0.66}, {"member": "0.3 Å into the amorphous In₃GaZn₂O₈ from interface 1, amorphous In₃GaZn₂O₈ under amorphous Al₂O₃ (started beside O83)", "note": "In HSE06's charge +3 the atoms that have moved or rebonded reach nearly or right across the cell, so that form may need its own periodic images. ", "HSE06": -1.05, "HISS": -1.49, "r²SCAN": -0.66}, {"member": "2.4 Å into the amorphous Al₂O₃ from interface 1, amorphous In₃GaZn₂O₈ under amorphous Al₂O₃ (started beside O115)", "note": "In HSE06 these atoms have left their sites in the clean stack, by up to 2.8 Å: in charge +3, +2 and +1, Al146. The energies and levels of such a charge include that rearrangement. In charge +3 and +1 the atoms ended in different forms in HSE06 and r²SCAN, so part of their difference is one of structure. In HSE06's charge +3, +2 and +1 the added atom has pushed one of the stack's own over 2 Å away. The place given is the added atom's, and the trap may lie several Å from it. A cell of twice the area moves HSE06's energy of charge +2 by +0.19 eV and +1 by +0.36 eV, so the values aren't converged to better than that. In HSE06's charge +3 the atoms that have moved or rebonded reach nearly or right across the cell, so that form may need its own periodic images. ", "HSE06": -0.24, "HISS": -0.5}, {"member": "5.2 Å into the amorphous Al₂O₃ from interface 2, amorphous In₃GaZn₂O₈ over amorphous Al₂O₃ (started beside O79)", "note": "Its own record counts from the other face of amorphous In₃GaZn₂O₈, whose edge differs by +0.11 eV in HSE06.", "HSE06": 0.25, "HISS": -0.2, "r²SCAN": 0.82}]}, {"quantity": "the level +2/+1, in eV over the valence edge of amorphous In₃GaZn₂O₈", "methods_and_checks": ["Plane-wave PAW DFT, with waves that fade out about a cutoff of 510 eV and end at 561, the one k-point (¼, ¼, ¼) and 0.01 eV of Gaussian smearing. The meta-GGA r²SCAN and the screened hybrid HSE06 each relaxed all the atoms, at a fixed lattice. Each cell is a periodic stack of 200 to 350 atoms or so, and a charge's images are corrected for in a model of layered dielectrics. Each charge has the lowest form that a search found near that site with the charge kept at the defect. Where a level lies outside the stack's gap, one of its charges is only metastable, and may lie several eV over a form that gives its carrier to the bands. A layer's band edges are calculated apart, in the same functional on a k-mesh, and lined up by the potential at its inner atoms. They are the bulk material's, and lack a thin layer's confinement, though a monolayer's are those of the lone sheet. A crystal's have r²SCAN's shift from spin–orbit coupling, which nothing else has, and a glass's lie in the tails of its bands. Against 10 measured levels of dangling bonds at Si and SiC under SiO₂, HSE06 was 0.58 eV off on average (28% of the gap). That failed our check, as it did no better between like cases than predicting no change. On Si its +1/0 levels were on average 0.31 eV too low (28%), and its 0/−1 levels 0.13 eV too high (12%). On SiC those of a C adatom over a second-layer C, which may not be the measured centre, were 2.01 eV too high (62%). Against 46 measured levels of main-group defects in bulk crystals, placed in the middle of such stacks' channels, HSE06 gave a value for 43, and was 0.13 eV off on average (7% of the gap). That missed our marks, but beat predicting no change between like cases. Against 24 measured levels of transition metals placed likewise, HSE06 was 0.18 eV off on average (13% of the gap). That passed our check. Against 9 measured levels in insulators, which are less surely assigned, HSE06 gave a value for 7, and was 0.54 eV off on average (8% of the insulator's calculated gap), mostly too low. That missed our marks, but beat predicting no change between like cases. Against 36 measured valence offsets at insulators, HSE06 was 0.73 eV off on average (36% of their size), mostly too low. That missed our marks, but beat predicting no change between like cases. HSE06's isotropic hyperfine couplings were a median of 22% from 9 measured ones. That missed our marks, but beat predicting no change between like cases."], "members": [{"member": "in charge +2, 1.7 Å into the amorphous In₃GaZn₂O₈ from interface 1, amorphous In₃GaZn₂O₈ under amorphous Al₂O₃; in charge +1, 2.8 Å into the amorphous In₃GaZn₂O₈ from interface 1, amorphous In₃GaZn₂O₈ under amorphous Al₂O₃ (started beside O134)", "note": "In HSE06 these two charges are never the lowest together. In HSE06 these atoms have left their sites in the clean stack, by up to 2.0 Å: in charge +3, In25. The energies and levels of such a charge include that rearrangement. In HSE06's charge +1 the stack has rebonded well beyond the defect, and an atom over 5 Å away has moved by over 1 Å. Its energy and levels include that rearrangement. In HSE06's charge +3, +2 and +1 the added atom has displaced one of the stack's own, which leaves In25 as the interstitial. The place given is that one's, but the near atoms are centred on the added atom. A cell of twice the area moves HSE06's energy of charge +1 by +0.25 eV, so the values aren't converged to better than that. In a cell of twice the area, charge +2 relaxed to other bonds, which is part of its change there.", "HSE06": 1.33, "HISS": 1.78, "TASK": 1.04, "r²SCAN": 0.6}, {"member": "in charge +2, 0.3 Å into the amorphous In₃GaZn₂O₈ from interface 1, amorphous In₃GaZn₂O₈ under amorphous Al₂O₃; in charge +1, 0.3 Å into the amorphous In₃GaZn₂O₈ from interface 1, amorphous In₃GaZn₂O₈ under amorphous Al₂O₃ (started beside O253)", "note": "In HSE06 these two charges are never the lowest together. In HSE06's charge +3 the atoms that have moved or rebonded reach nearly or right across the cell, so that form may need its own periodic images. ", "HSE06": 2.17, "HISS": 2.74, "TASK": 1.67, "r²SCAN": 1.34}, {"member": "in charge +2, 0.3 Å into the amorphous In₃GaZn₂O₈ from interface 1, amorphous In₃GaZn₂O₈ under amorphous Al₂O₃; in charge +1, 0.3 Å into the amorphous In₃GaZn₂O₈ from interface 1, amorphous In₃GaZn₂O₈ under amorphous Al₂O₃ (started beside O83)", "note": "In HSE06 these two charges are never the lowest together. In HSE06's charge +3 the atoms that have moved or rebonded reach nearly or right across the cell, so that form may need its own periodic images. ", "HSE06": 2.17, "HISS": 2.74, "TASK": 1.67, "r²SCAN": 1.33}, {"member": "in charge +2, 2.2 Å into the amorphous Al₂O₃ from interface 1, amorphous In₃GaZn₂O₈ under amorphous Al₂O₃; in charge +1, 2.4 Å into the amorphous Al₂O₃ from interface 1, amorphous In₃GaZn₂O₈ under amorphous Al₂O₃ (started beside O115)", "note": "In HSE06 these two charges are never the lowest together. In HSE06 these atoms have left their sites in the clean stack, by up to 2.8 Å: in charge +3, +2 and +1, Al146. The energies and levels of such a charge include that rearrangement. In charge +3 and +1 the atoms ended in different forms in HSE06 and r²SCAN, so part of their difference is one of structure. In HSE06's charge +3, +2 and +1 the added atom has pushed one of the stack's own over 2 Å away. The place given is the added atom's, and the trap may lie several Å from it. A cell of twice the area moves HSE06's energy of charge +2 by +0.19 eV and +1 by +0.36 eV, so the values aren't converged to better than that. In HSE06's charge +3 the atoms that have moved or rebonded reach nearly or right across the cell, so that form may need its own periodic images. ", "HSE06": 2.85, "HISS": 3.53, "TASK": 2.28}, {"member": "in charge +2, 5.2 Å into the amorphous Al₂O₃ from interface 2, amorphous In₃GaZn₂O₈ over amorphous Al₂O₃; in charge +1, 5.2 Å into the amorphous Al₂O₃ from interface 2, amorphous In₃GaZn₂O₈ over amorphous Al₂O₃ (started beside O79)", "note": "In HSE06 these two charges are never the lowest together. Its own record counts from the other face of amorphous In₃GaZn₂O₈, whose edge differs by +0.11 eV in HSE06.", "HSE06": 2.76, "HISS": 3.47, "TASK": 2.13, "r²SCAN": 1.86}]}, {"quantity": "the level +3/+1, in eV over the valence edge of amorphous In₃GaZn₂O₈", "methods_and_checks": ["Plane-wave PAW DFT, with waves that fade out about a cutoff of 510 eV and end at 561, the one k-point (¼, ¼, ¼) and 0.01 eV of Gaussian smearing. The meta-GGA r²SCAN and the screened hybrid HSE06 each relaxed all the atoms, at a fixed lattice. Each cell is a periodic stack of 200 to 350 atoms or so, and a charge's images are corrected for in a model of layered dielectrics. Each charge has the lowest form that a search found near that site with the charge kept at the defect. Where a level lies outside the stack's gap, one of its charges is only metastable, and may lie several eV over a form that gives its carrier to the bands. A layer's band edges are calculated apart, in the same functional on a k-mesh, and lined up by the potential at its inner atoms. They are the bulk material's, and lack a thin layer's confinement, though a monolayer's are those of the lone sheet. A crystal's have r²SCAN's shift from spin–orbit coupling, which nothing else has, and a glass's lie in the tails of its bands. Against 10 measured levels of dangling bonds at Si and SiC under SiO₂, HSE06 was 0.58 eV off on average (28% of the gap). That failed our check, as it did no better between like cases than predicting no change. On Si its +1/0 levels were on average 0.31 eV too low (28%), and its 0/−1 levels 0.13 eV too high (12%). On SiC those of a C adatom over a second-layer C, which may not be the measured centre, were 2.01 eV too high (62%). Against 46 measured levels of main-group defects in bulk crystals, placed in the middle of such stacks' channels, HSE06 gave a value for 43, and was 0.13 eV off on average (7% of the gap). That missed our marks, but beat predicting no change between like cases. Against 24 measured levels of transition metals placed likewise, HSE06 was 0.18 eV off on average (13% of the gap). That passed our check. Against 9 measured levels in insulators, which are less surely assigned, HSE06 gave a value for 7, and was 0.54 eV off on average (8% of the insulator's calculated gap), mostly too low. That missed our marks, but beat predicting no change between like cases. Against 36 measured valence offsets at insulators, HSE06 was 0.73 eV off on average (36% of their size), mostly too low. That missed our marks, but beat predicting no change between like cases. HSE06's isotropic hyperfine couplings were a median of 22% from 9 measured ones. That missed our marks, but beat predicting no change between like cases."], "members": [{"member": "in charge +3, 1.1 Å into the amorphous In₃GaZn₂O₈ from interface 1, amorphous In₃GaZn₂O₈ under amorphous Al₂O₃; in charge +1, 2.8 Å into the amorphous In₃GaZn₂O₈ from interface 1, amorphous In₃GaZn₂O₈ under amorphous Al₂O₃ (started beside O134)", "note": "In HSE06 these atoms have left their sites in the clean stack, by up to 2.0 Å: in charge +3, In25. The energies and levels of such a charge include that rearrangement. In HSE06's charge +1 the stack has rebonded well beyond the defect, and an atom over 5 Å away has moved by over 1 Å. Its energy and levels include that rearrangement. In HSE06's charge +3, +2 and +1 the added atom has displaced one of the stack's own, which leaves In25 as the interstitial. The place given is that one's, but the near atoms are centred on the added atom. A cell of twice the area moves HSE06's energy of charge +1 by +0.25 eV, so the values aren't converged to better than that. In a cell of twice the area, charge +2 relaxed to other bonds, which is part of its change there.", "HSE06": 1.89, "HISS": 2.5, "TASK": 1.26, "r²SCAN": 1.02}, {"member": "in charge +3, 0.2 Å into the amorphous In₃GaZn₂O₈ from interface 1, amorphous In₃GaZn₂O₈ under amorphous Al₂O₃; in charge +1, 0.3 Å into the amorphous In₃GaZn₂O₈ from interface 1, amorphous In₃GaZn₂O₈ under amorphous Al₂O₃ (started beside O253)", "note": "In HSE06's charge +3 the atoms that have moved or rebonded reach nearly or right across the cell, so that form may need its own periodic images. ", "HSE06": 2.54, "HISS": 3.09, "TASK": 1.81, "r²SCAN": 1.61}, {"member": "in charge +3, 0.2 Å into the amorphous In₃GaZn₂O₈ from interface 1, amorphous In₃GaZn₂O₈ under amorphous Al₂O₃; in charge +1, 0.3 Å into the amorphous In₃GaZn₂O₈ from interface 1, amorphous In₃GaZn₂O₈ under amorphous Al₂O₃ (started beside O83)", "note": "In HSE06's charge +3 the atoms that have moved or rebonded reach nearly or right across the cell, so that form may need its own periodic images. ", "HSE06": 2.55, "HISS": 3.09, "TASK": 1.81, "r²SCAN": 1.61}, {"member": "in charge +3, 2.0 Å into the amorphous Al₂O₃ from interface 1, amorphous In₃GaZn₂O₈ under amorphous Al₂O₃; in charge +1, 2.4 Å into the amorphous Al₂O₃ from interface 1, amorphous In₃GaZn₂O₈ under amorphous Al₂O₃ (started beside O115)", "note": "In HSE06 these atoms have left their sites in the clean stack, by up to 2.8 Å: in charge +3, +2 and +1, Al146. The energies and levels of such a charge include that rearrangement. In charge +3 and +1 the atoms ended in different forms in HSE06 and r²SCAN, so part of their difference is one of structure. In HSE06's charge +3, +2 and +1 the added atom has pushed one of the stack's own over 2 Å away. The place given is the added atom's, and the trap may lie several Å from it. A cell of twice the area moves HSE06's energy of charge +2 by +0.19 eV and +1 by +0.36 eV, so the values aren't converged to better than that. In HSE06's charge +3 the atoms that have moved or rebonded reach nearly or right across the cell, so that form may need its own periodic images. ", "HSE06": 2.94, "HISS": 3.66, "TASK": 2.12}, {"member": "in charge +3, 5.1 Å into the amorphous Al₂O₃ from interface 2, amorphous In₃GaZn₂O₈ over amorphous Al₂O₃; in charge +1, 5.2 Å into the amorphous Al₂O₃ from interface 2, amorphous In₃GaZn₂O₈ over amorphous Al₂O₃ (started beside O79)", "note": "Its own record counts from the other face of amorphous In₃GaZn₂O₈, whose edge differs by +0.11 eV in HSE06.", "HSE06": 2.96, "HISS": 3.64, "TASK": 2.28, "r²SCAN": 2.08}]}, {"quantity": "the formation energy of charge +2, in eV, with atoms exchanged with their elements and the Fermi level at the valence edge of amorphous In₃GaZn₂O₈", "methods_and_checks": ["Plane-wave PAW DFT, with waves that fade out about a cutoff of 510 eV and end at 561, the one k-point (¼, ¼, ¼) and 0.01 eV of Gaussian smearing. The meta-GGA r²SCAN and the screened hybrid HSE06 each relaxed all the atoms, at a fixed lattice. Each cell is a periodic stack of 200 to 350 atoms or so, and a charge's images are corrected for in a model of layered dielectrics. Each charge has the lowest form that a search found near that site with the charge kept at the defect. Where a level lies outside the stack's gap, one of its charges is only metastable, and may lie several eV over a form that gives its carrier to the bands. A layer's band edges are calculated apart, in the same functional on a k-mesh, and lined up by the potential at its inner atoms. They are the bulk material's, and lack a thin layer's confinement, though a monolayer's are those of the lone sheet. A crystal's have r²SCAN's shift from spin–orbit coupling, which nothing else has, and a glass's lie in the tails of its bands. Against 10 measured levels of dangling bonds at Si and SiC under SiO₂, HSE06 was 0.58 eV off on average (28% of the gap). That failed our check, as it did no better between like cases than predicting no change. On Si its +1/0 levels were on average 0.31 eV too low (28%), and its 0/−1 levels 0.13 eV too high (12%). On SiC those of a C adatom over a second-layer C, which may not be the measured centre, were 2.01 eV too high (62%). Against 46 measured levels of main-group defects in bulk crystals, placed in the middle of such stacks' channels, HSE06 gave a value for 43, and was 0.13 eV off on average (7% of the gap). That missed our marks, but beat predicting no change between like cases. Against 24 measured levels of transition metals placed likewise, HSE06 was 0.18 eV off on average (13% of the gap). That passed our check. Against 9 measured levels in insulators, which are less surely assigned, HSE06 gave a value for 7, and was 0.54 eV off on average (8% of the insulator's calculated gap), mostly too low. That missed our marks, but beat predicting no change between like cases. Against 36 measured valence offsets at insulators, HSE06 was 0.73 eV off on average (36% of their size), mostly too low. That missed our marks, but beat predicting no change between like cases. HSE06's isotropic hyperfine couplings were a median of 22% from 9 measured ones. That missed our marks, but beat predicting no change between like cases."], "members": [{"member": "1.7 Å into the amorphous In₃GaZn₂O₈ from interface 1, amorphous In₃GaZn₂O₈ under amorphous Al₂O₃ (started beside O134)", "note": "In HSE06 these atoms have left their sites in the clean stack, by up to 2.0 Å: in charge +3, In25. The energies and levels of such a charge include that rearrangement. In HSE06's charge +1 the stack has rebonded well beyond the defect, and an atom over 5 Å away has moved by over 1 Å. Its energy and levels include that rearrangement. In HSE06's charge +3, +2 and +1 the added atom has displaced one of the stack's own, which leaves In25 as the interstitial. The place given is that one's, but the near atoms are centred on the added atom. A cell of twice the area moves HSE06's energy of charge +1 by +0.25 eV, so the values aren't converged to better than that. In a cell of twice the area, charge +2 relaxed to other bonds, which is part of its change there.", "HSE06": -3.0, "HISS": -3.97, "r²SCAN": -1.78}, {"member": "0.3 Å into the amorphous In₃GaZn₂O₈ from interface 1, amorphous In₃GaZn₂O₈ under amorphous Al₂O₃ (started beside O253)", "note": "In HSE06's charge +3 the atoms that have moved or rebonded reach nearly or right across the cell, so that form may need its own periodic images. ", "HSE06": -3.22, "HISS": -4.23, "r²SCAN": -1.99}, {"member": "0.3 Å into the amorphous In₃GaZn₂O₈ from interface 1, amorphous In₃GaZn₂O₈ under amorphous Al₂O₃ (started beside O83)", "note": "In HSE06's charge +3 the atoms that have moved or rebonded reach nearly or right across the cell, so that form may need its own periodic images. ", "HSE06": -3.22, "HISS": -4.23, "r²SCAN": -1.99}, {"member": "2.2 Å into the amorphous Al₂O₃ from interface 1, amorphous In₃GaZn₂O₈ under amorphous Al₂O₃ (started beside O115)", "note": "In HSE06 these atoms have left their sites in the clean stack, by up to 2.8 Å: in charge +3, +2 and +1, Al146. The energies and levels of such a charge include that rearrangement. In charge +3 and +1 the atoms ended in different forms in HSE06 and r²SCAN, so part of their difference is one of structure. In HSE06's charge +3, +2 and +1 the added atom has pushed one of the stack's own over 2 Å away. The place given is the added atom's, and the trap may lie several Å from it. A cell of twice the area moves HSE06's energy of charge +2 by +0.19 eV and +1 by +0.36 eV, so the values aren't converged to better than that. In HSE06's charge +3 the atoms that have moved or rebonded reach nearly or right across the cell, so that form may need its own periodic images. ", "HSE06": -3.1, "HISS": -4.03, "r²SCAN": -1.74}, {"member": "5.2 Å into the amorphous Al₂O₃ from interface 2, amorphous In₃GaZn₂O₈ over amorphous Al₂O₃ (started beside O79)", "note": "Its own record counts from the other face of amorphous In₃GaZn₂O₈, whose edge differs by +0.11 eV in HSE06.", "HSE06": -2.51, "HISS": -3.66, "r²SCAN": -1.03}], "agreement": {"margin": 0.05, "all methods": {"on_each_member's_sign": {"agree": 5, "disagree": 0}, "on_each_pair's_order": {"agree": 8, "disagree": 0, "too_close_to_tell": 2}}, "HISS against HSE06": {"on_each_member's_sign": {"agree": 5, "disagree": 0}, "on_each_pair's_order": {"agree": 9, "disagree": 0, "too_close_to_tell": 1}, "mean_difference": -1.01, "mean_absolute_difference_as_percent_of_the_mean_size": 33.7, "mean_absolute_difference_in_changes_between_members_as_percent_of_their_mean_size": 29.3}, "r²SCAN against HSE06": {"on_each_member's_sign": {"agree": 5, "disagree": 0}, "on_each_pair's_order": {"agree": 8, "disagree": 0, "too_close_to_tell": 2}, "mean_difference": 1.3, "mean_absolute_difference_as_percent_of_the_mean_size": 43.3, "mean_absolute_difference_in_changes_between_members_as_percent_of_their_mean_size": 39.6}}}, {"quantity": "the level +3/+2, in eV over the valence edge of amorphous In₃GaZn₂O₈", "methods_and_checks": ["Plane-wave PAW DFT, with waves that fade out about a cutoff of 510 eV and end at 561, the one k-point (¼, ¼, ¼) and 0.01 eV of Gaussian smearing. The meta-GGA r²SCAN and the screened hybrid HSE06 each relaxed all the atoms, at a fixed lattice. Each cell is a periodic stack of 200 to 350 atoms or so, and a charge's images are corrected for in a model of layered dielectrics. Each charge has the lowest form that a search found near that site with the charge kept at the defect. Where a level lies outside the stack's gap, one of its charges is only metastable, and may lie several eV over a form that gives its carrier to the bands. A layer's band edges are calculated apart, in the same functional on a k-mesh, and lined up by the potential at its inner atoms. They are the bulk material's, and lack a thin layer's confinement, though a monolayer's are those of the lone sheet. A crystal's have r²SCAN's shift from spin–orbit coupling, which nothing else has, and a glass's lie in the tails of its bands. Against 10 measured levels of dangling bonds at Si and SiC under SiO₂, HSE06 was 0.58 eV off on average (28% of the gap). That failed our check, as it did no better between like cases than predicting no change. On Si its +1/0 levels were on average 0.31 eV too low (28%), and its 0/−1 levels 0.13 eV too high (12%). On SiC those of a C adatom over a second-layer C, which may not be the measured centre, were 2.01 eV too high (62%). Against 46 measured levels of main-group defects in bulk crystals, placed in the middle of such stacks' channels, HSE06 gave a value for 43, and was 0.13 eV off on average (7% of the gap). That missed our marks, but beat predicting no change between like cases. Against 24 measured levels of transition metals placed likewise, HSE06 was 0.18 eV off on average (13% of the gap). That passed our check. Against 9 measured levels in insulators, which are less surely assigned, HSE06 gave a value for 7, and was 0.54 eV off on average (8% of the insulator's calculated gap), mostly too low. That missed our marks, but beat predicting no change between like cases. Against 36 measured valence offsets at insulators, HSE06 was 0.73 eV off on average (36% of their size), mostly too low. That missed our marks, but beat predicting no change between like cases. HSE06's isotropic hyperfine couplings were a median of 22% from 9 measured ones. That missed our marks, but beat predicting no change between like cases."], "members": [{"member": "in charge +3, 1.1 Å into the amorphous In₃GaZn₂O₈ from interface 1, amorphous In₃GaZn₂O₈ under amorphous Al₂O₃; in charge +2, 1.7 Å into the amorphous In₃GaZn₂O₈ from interface 1, amorphous In₃GaZn₂O₈ under amorphous Al₂O₃ (started beside O134)", "note": "In HSE06 these two charges are never the lowest together. In HSE06 these atoms have left their sites in the clean stack, by up to 2.0 Å: in charge +3, In25. The energies and levels of such a charge include that rearrangement. In HSE06's charge +1 the stack has rebonded well beyond the defect, and an atom over 5 Å away has moved by over 1 Å. Its energy and levels include that rearrangement. In HSE06's charge +3, +2 and +1 the added atom has displaced one of the stack's own, which leaves In25 as the interstitial. The place given is that one's, but the near atoms are centred on the added atom. A cell of twice the area moves HSE06's energy of charge +1 by +0.25 eV, so the values aren't converged to better than that. In a cell of twice the area, charge +2 relaxed to other bonds, which is part of its change there.", "HSE06": 2.46, "HISS": 3.22, "TASK": 1.47, "r²SCAN": 1.45}, {"member": "in charge +3, 0.2 Å into the amorphous In₃GaZn₂O₈ from interface 1, amorphous In₃GaZn₂O₈ under amorphous Al₂O₃; in charge +2, 0.3 Å into the amorphous In₃GaZn₂O₈ from interface 1, amorphous In₃GaZn₂O₈ under amorphous Al₂O₃ (started beside O253)", "note": "In HSE06 these two charges are never the lowest together. In HSE06's charge +3 the atoms that have moved or rebonded reach nearly or right across the cell, so that form may need its own periodic images. ", "HSE06": 2.92, "HISS": 3.44, "TASK": 1.94, "r²SCAN": 1.88}, {"member": "in charge +3, 0.2 Å into the amorphous In₃GaZn₂O₈ from interface 1, amorphous In₃GaZn₂O₈ under amorphous Al₂O₃; in charge +2, 0.3 Å into the amorphous In₃GaZn₂O₈ from interface 1, amorphous In₃GaZn₂O₈ under amorphous Al₂O₃ (started beside O83)", "note": "In HSE06 these two charges are never the lowest together. In HSE06's charge +3 the atoms that have moved or rebonded reach nearly or right across the cell, so that form may need its own periodic images. ", "HSE06": 2.92, "HISS": 3.44, "TASK": 1.95, "r²SCAN": 1.88}, {"member": "in charge +3, 2.0 Å into the amorphous Al₂O₃ from interface 1, amorphous In₃GaZn₂O₈ under amorphous Al₂O₃; in charge +2, 2.2 Å into the amorphous Al₂O₃ from interface 1, amorphous In₃GaZn₂O₈ under amorphous Al₂O₃ (started beside O115)", "note": "In HSE06 these two charges are never the lowest together. In HSE06 these atoms have left their sites in the clean stack, by up to 2.8 Å: in charge +3, +2 and +1, Al146. The energies and levels of such a charge include that rearrangement. In charge +3 and +1 the atoms ended in different forms in HSE06 and r²SCAN, so part of their difference is one of structure. In HSE06's charge +3, +2 and +1 the added atom has pushed one of the stack's own over 2 Å away. The place given is the added atom's, and the trap may lie several Å from it. A cell of twice the area moves HSE06's energy of charge +2 by +0.19 eV and +1 by +0.36 eV, so the values aren't converged to better than that. In HSE06's charge +3 the atoms that have moved or rebonded reach nearly or right across the cell, so that form may need its own periodic images. ", "HSE06": 3.04, "HISS": 3.78, "TASK": 1.95, "r²SCAN": 2.04}, {"member": "in charge +3, 5.1 Å into the amorphous Al₂O₃ from interface 2, amorphous In₃GaZn₂O₈ over amorphous Al₂O₃; in charge +2, 5.2 Å into the amorphous Al₂O₃ from interface 2, amorphous In₃GaZn₂O₈ over amorphous Al₂O₃ (started beside O79)", "note": "In HSE06 these two charges are never the lowest together. Its own record counts from the other face of amorphous In₃GaZn₂O₈, whose edge differs by +0.11 eV in HSE06.", "HSE06": 3.15, "HISS": 3.82, "TASK": 2.42, "r²SCAN": 2.3}], "agreement": {"margin": 0.05, "HISS against HSE06": {"on_each_member's_sign": {"agree": 5, "disagree": 0}, "on_each_pair's_order": {"agree": 8, "disagree": 0, "too_close_to_tell": 2}, "mean_difference": 0.642, "mean_absolute_difference_as_percent_of_the_mean_size": 22.2, "mean_absolute_difference_in_changes_between_members_as_percent_of_their_mean_size": 46.7}, "TASK against HSE06": {"on_each_member's_sign": {"agree": 5, "disagree": 0}, "on_each_pair's_order": {"agree": 7, "disagree": 0, "too_close_to_tell": 3}, "mean_difference": -0.952, "mean_absolute_difference_as_percent_of_the_mean_size": 32.9, "mean_absolute_difference_in_changes_between_members_as_percent_of_their_mean_size": 49.3}, "r²SCAN against HSE06": {"on_each_member's_sign": {"agree": 5, "disagree": 0}, "on_each_pair's_order": {"agree": 9, "disagree": 0, "too_close_to_tell": 1}, "mean_difference": -0.988, "mean_absolute_difference_as_percent_of_the_mean_size": 34.1, "mean_absolute_difference_in_changes_between_members_as_percent_of_their_mean_size": 28.0}}}]}